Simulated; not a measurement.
{"formula": "Y3IrPt2Sn3", "space_group": "P-62m", "property": "electron–phonon coupling and superconductivity", "method": {"name": "Harmonic phonons and their coupling to the electrons by linear response in PBEsol, with spin–orbit coupling, and then the isotropic Eliashberg equations, with an assumed μ* of 0.13, the conventional value (arXiv:cond-mat/9604124), which we take at the phonons' root mean square energy", "program": "dft", "known_error": "In our tests on 11 heavy superconductors it gave 0.4 to 3.4 times the measured transition temperatures, and typically 0.8 times."}, "notes": ["The mesh of phonons stands for a supercell 12 Å wide. The electrons' smearing of 0.4 eV, with which the phonons were calculated, can hide a weak charge-density wave. For the sums over the Fermi surface, the phonons and their coupling were interpolated onto a much denser mesh.", "With an eighth of the points on the mesh for the Fermi surface, λ comes out within 1%. The full mesh's density of states is within 3% of the converged one. The phonons' own mesh wasn't refined. At q = (0, 0, 0.5) and q = (0.5, 0, 0.5) in the reciprocal axes of the cell that is given, where a distortion would double the primitive cell, the phonons are merely interpolated, so an instability there could be missed.", "A transition temperature of zero means that none was found down to 0.1 K.", "It's in PBEsol since we don't run r²SCAN's linear response with spin–orbit coupling."], "caution": "Some of these results are doubtful; see the notes after them.", "structure": {"cell": {"a": 7.458, "c": 4.01}, "sites": [["Y", "3f", 0.4048, 0, 0], ["Ir", "1a", 0, 0, 0], ["Pt", "2d", "1/3", "2/3", 0.5], ["Sn", "3g", 0.7453, 0, 0.5]], "relaxed_in": "r²SCAN", "starting_structure": "a calculated one from the Open Quantum Materials Database"}, "values": {"electron_phonon_coupling_lambda": 0.28, "lambda_by_the_element_that_moves": {"Y": 0.09, "Ir": 0.03, "Pt": 0.07, "Sn": 0.08}, "three_lowest_branches_share_of_lambda_percent": 24, "most_strongly_coupled_share_of_the_zone_that_gives_half_of_lambda_percent": 43, "superconducting_temperature_K": 0.0, "superconducting_temperature_at_other_mu_star_K": {"0.10": 0, "0.16": 0}, "superconducting_temperature_anisotropic_K": 0.0, "sommerfeld_coefficient_with_phonon_enhancement_mJ_per_K2_per_mol_of_formula_units": 12, "states_of_both_spins_at_fermi_level_per_eV_per_atom": 0.46, "plasma_energy_eV": 3.3, "root_mean_square_fermi_speed_1e6_m_per_s": 0.43, "coupling_weighted_logarithmic_mean_phonon_energy_meV": 12, "coupling_weighted_root_mean_square_phonon_energy_meV": 15, "lambda_times_mean_square_phonon_energy_meV2": 59, "phonon_energy_below_which_half_of_lambda_lies_meV": 14, "highest_phonon_energy_meV": 25}, "ground_state": {"method": "r²SCAN", "program": "dft", "energy_above_hull_meV_per_atom": 0, "magnetic_order": "none"}, "notes_on_the_results": {"notes": ["The values aren't for the structure given, but for the one to which it relaxes again in PBEsol without spin–orbit coupling, where its volume is 2.5% smaller."]}, "run_times": {"this_property": ["PBEsol single point, 2 runs (9 atoms): 8 s (54 k-points) and 31 s (637 k-points) on 4 vCPUs (Intel Xeon).", "PBEsol relaxation (9 atoms, 225 k-points, 7 steps): 32 s on 4 vCPUs (Intel Xeon).", "PBEsol relaxation (9 atoms, 637 k-points, 7 steps): 14 s on 16 vCPUs (Intel Xeon).", "PBEsol+SOC DFPT electron–phonon coupling with its ground state, Boltzmann resistivity and Eliashberg equations (9 atoms, 324 k-points, 12-point q-mesh, 6,144-point fine k- and q-mesh): 39 min on 60 vCPUs (Intel Xeon).", "Together these used 39 vCPU-hours."]}}